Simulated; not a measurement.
{"formula": "Mn2Ni3Ga", "space_group": "P-3m1", "property": "orbital make-up of the electronic states", "method": {"name": "r²SCAN, with Löwdin's projections of the states", "program": "our DFT code", "known_error": "In our tests on 61 crystals, our DFT code and VASP agreed within 0.05 eV on a centre and 1 point on a share nine times in ten, but another choice of orbitals often changes a share by 10 to 60% of itself, and typically moves a centre by 0.1 eV, or by 0.3 for an early metal's d and 0.7 for a metal's p."}, "notes": ["Our DFT code projects the states on free atoms' orbitals, made orthogonal by Löwdin's method, and our own script averages over energy, so counts and shares are approximate.", "A shell's centre is the mean energy of the middle 80% of its filled states, over all its element's atoms, and its marks are the means around their 10% and 90% points. Its count includes its share of the bonds, so a formally empty shell has one too.", "Energies are from the Fermi level, and states are counted down to −12 eV, or −17 for Ga 4s and Ga 4p. A shell may have gaps between its marks, so its centre is a mean and needn't be a level. Weight in a distant band can pull a mark far out, and the centre too.", "Densities of states are of both spins, and are converged to about 5%, except beside narrow peaks and in dips. Those at the Fermi level are averaged over about 0.1 eV, so beside a steep edge they take in its tail.", "The rest of the states lies in shells that aren't named, such as most elements' outer s, or in no orbital, as between the atoms. Most metals' empty p shells aren't projected on, so their neighbours' counts and shares take in part of that weight.", "The remaining notes are on the crystal's structure and ground state.", "r²SCAN can give a metal moments that are too large, or that the real one lacks, and can choose the wrong order.", "r²SCAN's large moments on Mn made several metals' volumes over 5% too large in our tests."], "structure": {"cell": {"a": 4.092, "c": 5.036}, "sites": [["Mn", "2d", "1/3", "2/3", 0.1721], ["Ni", "1a", 0, 0, 0], ["Ni", "2d", "1/3", "2/3", 0.6726], ["Ga", "1b", 0, 0, 0.5]], "relaxed_in": "r²SCAN", "starting_structure": "a calculated one from the Alexandria database"}, "values": {"filled_shells": {"Mn 3d": {"electrons_per_atom": 5.6, "centre_eV": -3.04, "lower_mark_eV": -4.9, "upper_mark_eV": -1.5}, "Ni 3d": {"electrons_per_atom": 8.8, "centre_eV": -2.63, "lower_mark_eV": -4.3, "upper_mark_eV": -1.5}, "Ga 4s": {"electrons_per_atom": 1.3, "centre_eV": -7.8, "lower_mark_eV": -9.8, "upper_mark_eV": -2.9}, "Ga 4p": {"electrons_per_atom": 2.9, "centre_eV": -4.2, "lower_mark_eV": -6.8, "upper_mark_eV": -1.2}}, "states_at_the_fermi_level_per_eV_per_atom": 0.74, "mean_states_per_eV_per_atom_in_ranges_from_the_fermi_level": {"−1.5 to 0 eV": 0.47, "−0.3 to 0 eV": 0.5, "0 to 0.3 eV": 0.66, "0 to 1.5 eV": 0.59}, "shares_at_the_fermi_level_percent": {"Ni 3d": 68, "Mn 3d": 10, "Ga 4p": 9, "Ga 4s": 1, "the rest": 11}, "states_at_the_fermi_level_per_eV_per_atom_of_its_element": {"Mn 3d": 0.23, "Ni 3d": 1.01, "Ga 4s": 0.05, "Ga 4p": 0.42}}, "ground_state": {"method": "r²SCAN", "program": "our DFT code", "energy_above_hull_meV_per_atom": 21, "magnetic_order": "ferromagnetic"}, "notes_on_the_results": {"notes": ["Within 1.5 eV of the Fermi level the density of states, per eV and atom and averaged over about 0.1 eV, is highest (1.45) at the lower end of that range. Within 1.5 eV of the Fermi level it is lowest (0.20) at −0.45 eV."]}, "run_times": {"this_property": ["Our DFT code, r²SCAN single point with density of states (6 atoms, 700 k-points, 4,693-point k-mesh for the density of states, spin-polarised): 34 s on 16 vCPUs (Intel Xeon)."]}}